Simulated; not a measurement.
{"property": "the formation energy and dipole of a step, from a vicinal face", "crystal": "fcc Rh", "terrace": "(111)", "step": "the A step (close-packed, with a square microfacet)", "vicinal_face": "(335)", "PBEsol_sizes_ang": {"terraces' width": 8.47, "step's period": 2.67, "step's height": 2.18}, "series": ["The A step (close-packed, with a square microfacet) on Rh(111), by the terraces' width", "The A step (close-packed, with a square microfacet) between (111) terraces, on the (335) faces of fcc crystals, by the crystal"], "method": "Plane-wave PAW DFT in VASP 6.6.1, in r²SCAN+rVV10, PBEsol, RPBE and LDA, with the dataset Rh (made for PBE), a cutoff of 400 eV and 0.3 eV of first-order Methfessel–Paxton smearing, from which the energies are extrapolated to none. In rVV10, b is 11.95. PBEsol relaxed the atoms, keeping their symmetry, until no force passed 0.008 eV/Å, with rough real-space projectors and 33 k-points in the whole zone. Each method's energy is a single point on that structure, stretched to the method's own bulk lattice, on 175 k-points in PBEsol and as dense a mesh in the others. Each slab's energy includes a small correction for the truncation of its Ewald sum. The runs have no spin. There is no spin–orbit, zero-point or thermal term. No reconstruction was tried, though some real faces and edges have one.", "definitions": "A vicinal face is a regular staircase of terraces and steps, each one layer high. The step's energy is the face's energy less that of its terraces, for each period or length of step, so it includes the steps' interaction at this spacing. The terraces' part is read from a straight line through the energies of relaxed flat slabs of 4 to 12 layers, whose single points have 1764 k-points, at as many Rh atoms for the area projected on the terrace. That fit, and the mean that gives the terrace's work function, weight the thicker slabs more. The dipole is the fall in the work function from the flat terrace's, times the face's area for each period of step and the vacuum's permittivity, and is positive with its positive end outward. Each slab was cut from the bulk crystal with a centre of inversion, so that its two faces are alike, and no atom is held. Lengths are in Å, and atoms are listed from the outermost in. Neighbours are those within 3.20 Å as cut. An atom's move and the mean change in its distances to them are from the slab as cut. Its d centre is the mean energy of its filled d states, relative to the Fermi level.", "known_errors": "This method missed our check against 13 measured step energies, some of which are free energies at high temperature. r²SCAN+rVV10's median error was 17% (PBEsol 11%, LDA 14%, RPBE 41%), within our mark of 20%, but only 61% of clearly different pairs came in the right order, where we asked for 80%. Its eight values on Cu, Ag, Pt and Pb were all within 20%, and two on TiN(100) within 31%. On Nb(110) it was five times the measured value, whose surface probably held oxygen. Its dipoles were 28% under the measured one on Cu(111), and 76% under on Pt(111). In PBEsol tests, steps' energies on Cu(111), Cu(100), Ru(0001), Mo(110) and Ir(111) stayed within ±1.5% in slabs 16 to 24 Å thick. Al's were up to 17% higher at 18 Å than at 24 Å with a denser k-mesh and wider smearing, and their dipoles were up to 3.5 times as large, or of the other sign. From 24 to 36 Å, four of Al's then stayed within ±3%, though their dipoles still moved by 10 to 28%. One on Ir(110) varied by ±9% from 18 to 30 Å, one on Pb(100) by ±10% from 18 to 24 Å, and one on Pb(111) by ±13% from 18 to 36 Å. On wide terraces of Cu and Ag, a k-mesh 1.7 times as dense each way moved them by 1 to 3%. Relaxing in each method moved those on Cu, Ru, Mo and TiN(100) by at most 0.5%. None of 13 steps found a lower structure when shaken in a cell twice as long.", "step_energy_meV_per_period": {"r²SCAN+rVV10": 560, "PBEsol": 562, "RPBE": 445, "LDA": 592}, "step_energy_meV_per_ang": {"r²SCAN+rVV10": 208.5, "PBEsol": 210.6, "RPBE": 163.5, "LDA": 223.1}, "agreement": "The methods agree on its sign, and their range is 27% of their mean.", "changes_in_PBEsol's_energy_per_period_in_numerical_checks": {"a slab about 13 Å thick in place of 18": "-4 meV (1%)", "a k-mesh about 1.25 times as coarse each way": "+5 meV (1%)", "the two flat slabs of the nearest thicknesses in place of the line through all": "-3 meV (0%)"}, "trial_with_spin": "In r²SCAN+rVV10, on the relaxation's k-mesh and begun with 1 μB on each transition-metal atom, the thinner slab kept up to 0.38 μB on an atom, and changed in energy by -2 meV for each period of step, with its terrace and all that lies beneath.", "vicinal_face's_surface_energy_J_per_m2": {"r²SCAN+rVV10": 2.912, "PBEsol": 2.753, "RPBE": 2.054, "LDA": 2.951}, "vicinal_face's_work_function_eV": {"r²SCAN+rVV10": 4.99, "PBEsol": 5.05, "RPBE": 4.74, "LDA": 5.31}, "step_dipole_debye_per_period": {"r²SCAN+rVV10": 0.15, "PBEsol": 0.147, "RPBE": 0.138, "LDA": 0.142}, "change_in_PBEsol's_dipole_on_the_thinner_slab": "+0.000 debye (0%)", "in_PBEsol": {"missing_neighbours_per_period_beyond_the_terraces'": 2.0, "estimate_from_the_terrace's_energy_and_square_roots_of_neighbour_counts_meV_per_period": 703, "fall_in_the_step's_energy_by_relaxation_meV_per_period": 69, "slab": {"face": "(335)", "atoms": {"Rh": 30}, "thickness_in_the_terrace's_layers": 8.2, "cell_ang": [[2.669, 0.0, 0.0], [1.334, 8.75, 0.0], [0.0, 0.0, 28.7]], "upper_face's_atoms_that_lack_neighbours": ["Rh at 3.34 6.15 22.57; 7 neighbours; moved by +0.00 -0.06 -0.13; bonds -1.9%; d centre -2.31 eV", "Rh at 2.00 3.98 22.05; 9 neighbours; moved by +0.00 +0.01 -0.07; bonds -1.0%; d centre -2.62 eV", "Rh at 0.67 1.75 21.49; 9 neighbours; moved by +0.00 +0.02 -0.05; bonds -0.8%; d centre -2.61 eV", "Rh at 3.34 8.26 21.01; 10 neighbours; moved by +0.00 +0.02 +0.04; bonds +0.0%; d centre -2.67 eV"]}}, "terrace's_surface_energy_J_per_m2": {"r²SCAN+rVV10": 2.615, "PBEsol": 2.445, "RPBE": 1.817, "LDA": 2.623}, "terrace's_work_function_eV": {"r²SCAN+rVV10": 5.23, "PBEsol": 5.29, "RPBE": 4.96, "LDA": 5.54}, "bulk_lattices_ang": {"r²SCAN+rVV10": {"a": 3.795}, "PBEsol": {"a": 3.774}, "RPBE": {"a": 3.848}, "LDA": {"a": 3.754}}, "run_times": ["r²SCAN+rVV10 fit of a bulk lattice, in VASP (1 atoms): 94 s on 16 vCPUs (AMD EPYC).", "PBEsol fit of a bulk lattice, in VASP (1 atoms): 28 s on 16 vCPUs (Intel Xeon).", "RPBE fit of a bulk lattice, in VASP (1 atoms): 28 s on 16 vCPUs (AMD EPYC).", "LDA fit of a bulk lattice, in VASP (1 atoms): 46 s on 16 vCPUs (AMD EPYC).", "PBEsol relaxation of a slab, in VASP, 11 runs (4 to 30 atoms): 37 to 465 s each on 16 vCPUs (AMD EPYC).", "r²SCAN+rVV10 single point of a slab, in VASP, 13 runs (4 to 30 atoms): 109 to 1,944 s each on 16 vCPUs (AMD EPYC, Intel Xeon).", "PBEsol single point of a slab, in VASP, 12 runs (4 to 30 atoms): 33 to 1,283 s each on 16 vCPUs (AMD EPYC).", "RPBE single point of a slab, in VASP, 10 runs (4 to 30 atoms): 57 to 1,377 s each on 16 vCPUs (AMD EPYC, Intel Xeon).", "LDA single point of a slab, in VASP, 10 runs (4 to 30 atoms): 38 to 784 s each on 16 vCPUs (AMD EPYC)."]}